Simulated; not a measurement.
{"formula": "YAsOSe2", "space_group": "P4/nmm", "property": "Seebeck coefficient against doping and temperature", "of": {"carriers": "electrons"}, "method": {"name": "Boltzmann equation at a constant relaxation time, on r²SCAN's bands with spin–orbit coupling and without rVV10", "program": "The DFT code and BoltzTraP2 26.3.1", "known_error": "In our tests on six undoped semimetals at 300 K, it had the wrong sign in four, and missed the measured coefficients by 9 to 177 μV/K. In later tests with the DFT code on ScAs and WSi₂, whose bands overlap by over 1 eV, it had the right signs, and missed their small coefficients by up to 7 μV/K. In our tests on 18 doped crystals with gaps under 1 eV in r²SCAN, it missed 76 measured coefficients by 24 μV/K in the median, and nine in ten by under 100. Our checks add no k-points between the lines that a note describes, so a value can occasionally be off by several times what they show, above all where many bands cross near an edge, as in a supercell."}, "notes": ["The undoped values hang on the gap, and the coefficient above all on the assumption that electrons and holes have the same relaxation time.", "Each mass is that of one parabolic band with as many electrons and the same conductivity or Seebeck coefficient. Those are of the electrons alone, and count the undoped crystal's own among them.", "While one sign of carrier conducts, the coefficient depends on how the relaxation time changes with energy, and not on its length. The second set of values has scattering in proportion to the density of states, which in doped crystals missed measurements by more, nearly always falling short, and sometimes had the wrong sign.", "The highest power factor is sought among the dopings of 10¹⁷ to 10²¹ per cm³ that give the coefficient the carriers' own sign, and leave the Fermi level within 0.5 eV of the gap.", "Doping only moves the Fermi level in the static crystal's bands, which is crude at 10²¹ per cm³. Phonon drag and polarons are left out, and whether the crystal can be so doped or so heated isn't calculated."], "caution": "Some of these results are doubtful; see the notes after them.", "structure": {"origin_choice": 2, "cell": {"a": 3.821, "c": 13.956}, "sites": [["Y", "2c", 0.25, 0.25, 0.0819], ["As", "2c", 0.25, 0.25, 0.6376], ["O", "2a", 0.75, 0.25, 0], ["Se", "2c", 0.25, 0.25, 0.3936], ["Se", "2c", 0.25, 0.25, 0.8069]], "relaxed_in": "r²SCAN+rVV10", "starting_structure": "a guess, made by putting other elements into a structure that a learned potential had relaxed, and scaling its cell"}, "values": {"net_doping_per_cm3": [1e+18, 1e+19, 1e+20, 1e+21], "seebeck_coefficient_microvolt_per_K": {"300 K": [null, null, -169, -80], "600 K": [-15, -84, -262, -125], "900 K": [-61, -82, -217, -148]}, "seebeck_coefficient_with_scattering_by_density_of_states_microvolt_per_K": {"300 K": [174, null, null, -64], "600 K": [null, null, null, -108], "900 K": [null, null, 43, -128]}, "seebeck_coefficient_by_axis_microvolt_per_K": {"a": {"300 K": [null, null, -169, -80], "600 K": [-15, -84, -262, -125], "900 K": [-61, -82, -217, -148]}, "c": {"300 K": [null, null, null, null], "600 K": [null, null, null, null], "900 K": [null, null, null, null]}}, "conductivity_over_relaxation_time_1e18_per_ohm_m_s": {"300 K": [null, null, 17, 180], "600 K": [7.4, 7.3, 18, 180], "900 K": [18, 18, 25, 180]}, "conductivity_over_relaxation_time_by_axis_1e18_per_ohm_m_s": {"a": {"300 K": [null, null, 26, 260], "600 K": [11, 11, 28, 270], "900 K": [27, 27, 38, 270]}, "c": {"300 K": [null, null, null, null], "600 K": [null, null, null, null], "900 K": [null, null, null, null]}}, "undoped_seebeck_coefficient_microvolt_per_K": {"300 K": null, "600 K": -8, "900 K": -59}, "undoped_seebeck_coefficient_with_scattering_by_density_of_states_microvolt_per_K": {"300 K": 212, "600 K": null, "900 K": null}, "undoped_seebeck_coefficient_by_axis_microvolt_per_K": {"a": {"300 K": null, "600 K": -8, "900 K": -59}, "c": {"300 K": null, "600 K": null, "900 K": null}}, "undoped_conductivity_over_relaxation_time_1e18_per_ohm_m_s": {"300 K": null, "600 K": 7.5, "900 K": 18}, "undoped_conductivity_over_relaxation_time_by_axis_1e18_per_ohm_m_s": {"a": {"300 K": null, "600 K": 11, "900 K": 27}, "c": {"300 K": null, "600 K": null, "900 K": null}}, "undoped_carriers_of_each_sign_per_cm3": {"300 K": 1.3e+18, "600 K": 1.4e+19, "900 K": 4.4e+19}, "fermi_level_above_the_conduction_band_bottom_eV": {"300 K": [-0.06, -0.02, 0.06, 0.2], "600 K": [-0.1, -0.09, 0.01, 0.18], "900 K": [-0.13, -0.12, -0.05, 0.17]}, "conductivity_mass_in_electron_masses": {"300 K": [null, null, 0.16, 0.16], "600 K": [0.16, 0.16, 0.16, 0.16], "900 K": [0.16, 0.16, 0.16, 0.16]}, "seebeck_mass_in_electron_masses": {"300 K": [null, null, 1.6, 2.8], "600 K": [2.0, 2.0, 2.2, 2.4], "900 K": [2.1, 2.1, 2.2, 2.0]}, "highest_power_factor_over_relaxation_time_1e10_W_per_m_K2_s": {"300 K": null, "600 K": 290, "900 K": 390}, "doping_at_that_power_factor_per_cm3": {"300 K": null, "600 K": 8e+20, "900 K": 9e+20}, "seebeck_coefficient_at_that_power_factor_microvolt_per_K": {"300 K": null, "600 K": -143, "900 K": -161}, "gap_of_these_bands_eV": 0.12}, "ground_state": {"method": "r²SCAN+rVV10", "program": "dft", "energy_above_hull_meV_per_atom": 40, "magnetic_order": "none"}, "notes_on_the_results": {"notes": ["The undoped crystal's own electrons and holes change the coefficient by 10 μV/K or more up to 10¹⁹ per cm³ at 300 K, up to 10²⁰ at 600 K and up to 10²⁰ at 900 K, and the second set's often at heavier doping and lower temperature too. Those values hang on the gap, and on giving electrons and holes the same relaxation time. r²SCAN usually makes a gap too narrow.", "The bands have a gap of 0.12 eV, against a gap of 0.15 eV without spin–orbit coupling. A narrow gap or an overlap can change much with the method, and these results with it.", "The sums count the calculated bands' states within 1.2 eV of the band edges, with BoltzTraP2's limit on the Fermi function's argument (fd._FD_XMAX) set to 60. For the second set, our script finds the mean squared velocity at each energy in bins of 0.005 meV, on up to eight randomly shifted k-meshes.", "BoltzTraP2 interpolated the bands from 977 k-points that symmetry leaves distinct, and misses further points near the edges by about 11 meV. The crystal's lattice planes lie up to 14.0 Å apart, so each k-point near a band edge was put on a line of 16 across the zone, at right angles to those planes. As a check, the sums were repeated with lines of half as many, and with a Fourier series that is smoother from one line to the next, and on a coarser mesh of the interpolated bands, each time with other random shifts. That changes the given tables of Seebeck coefficients and conductivities by 5% or less, with a coefficient's size taken as at least 86 μV/K and at most 500. Any that it changes by over 5%, or doesn't give, is null, as is an axis's coefficient wherever its conductivity is. So is any mass or power factor that rests on one, or itself changes by over 10%, or whose best doping isn't settled.", "The values without an axis are for grains of all orientations side by side. It can conduct under 5% as well along c as it does at best, so the coefficient there is of little use, and a few carriers of the other sign can set it.", "The remaining notes are on the crystal's structure and ground state.", "In r²SCAN+rVV10, a gap as narrow as this crystal's is often half the real one, or less."]}, "run_times": {"this_property": ["r²SCAN single point, 2 runs (10 atoms): 10 s (50 k-points) and 14 s (196 k-points) on 4 vCPUs (AMD EPYC).", "r²SCAN single point with band energies, 6 runs (10 atoms, 128 k-points): from 13 s (bands at 25 k-points) to 23 s (bands at 87 k-points) on 4 vCPUs (AMD EPYC), summing to 98 s.", "r²SCAN+SOC single point with band energies, 4 runs (10 atoms, 128 k-points): from 18 s (bands at 30 k-points) to 62 s (bands at 262 k-points) on 16 vCPUs (Intel Xeon), summing to 2.7 min.", "r²SCAN+SOC single point with band energies, 2 runs (10 atoms, 128 k-points): 1.7 min (bands at 207 k-points) and 2.0 min (bands at 206 k-points) on 16 vCPUs (Intel Xeon).", "BoltzTraP2, band interpolation and Boltzmann transport, 4 runs (10 atoms, 8 bands): from 29 s to 54 s (both of those: 977 irreducible k-points) on 4 vCPUs (AMD EPYC), summing to 2.4 min.", "Together these used 2.0 vCPU-hours."]}}